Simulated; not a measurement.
{"formula": "V4GaC2", "space_group": "Cmcm", "property": "electric field gradients and quadrupole couplings", "method": {"name": "r²SCAN", "program": "dft", "known_error": "In our tests on 74 crystals, none a known magnet or with a U, 83 quadrupole couplings lay typically 10% from the measured ones, but small ones can be far off, and in four salts with nearly degenerate d orbitals Fe's Mössbauer splittings were mostly 1.6 to 3 times too large."}, "notes": ["The gradients are for atoms at rest. Vzz is the tensor's principal value of largest size. A coupling is the size of eQVzz/h, for the isotope's tabulated quadrupole moment Q (Stone, IAEA, INDC(NDS)-0833, 2021). A site's number counts its element's sites in the structure's order.", "The gradients are those of the magnetic state, whose order, uneven filling of the orbitals or slight distortion can give a site a gradient or an asymmetry that the structure's symmetry forbids. Where it makes a site's atoms differ, the largest is given. An NQR line leaves out the hyperfine field of that order, which would split it."], "caution": "Some of these results are doubtful; see the notes after them.", "structure": {"cell": {"a": 3.044, "b": 9.905, "c": 10.394}, "sites": [["V", "4a", 0, 0, 0], ["V", "4c", 0, 0.4099, 0.25], ["V", "8f", 0, 0.2565, 0.605], ["Ga", "4c", 0, 0.1077, 0.25], ["C", "8f", 0, 0.3655, 0.0595]], "relaxed_in": "r²SCAN", "starting_structure": "a calculated one from the Alexandria database"}, "values": {"sites": {"V1": {"Vzz_1e21_V_per_m2": 6.09, "asymmetry": 0.39, "isotope": "51V", "quadrupole_coupling_size_MHz": 7.66, "highest_NQR_line_MHz": 1.62}, "V2": {"Vzz_1e21_V_per_m2": 5.11, "asymmetry": 0.78, "isotope": "51V", "quadrupole_coupling_size_MHz": 6.43, "highest_NQR_line_MHz": 1.29}, "V3": {"Vzz_1e21_V_per_m2": 3.36, "asymmetry": 0.84, "isotope": "51V", "quadrupole_coupling_size_MHz": 4.23, "highest_NQR_line_MHz": 0.838}, "Ga": {"Vzz_1e21_V_per_m2": 1.88, "asymmetry": 0.67, "Vzz_axis": "along a", "isotope": "69Ga", "quadrupole_coupling_size_MHz": 7.76, "highest_NQR_line_MHz": 4.16}, "C": {"Vzz_1e21_V_per_m2": -0.44, "asymmetry": 0.61}}}, "ground_state": {"method": "r²SCAN", "program": "dft", "energy_above_hull_meV_per_atom": 51, "magnetic_order": "antiferromagnetic", "kind_of_order_is_decided_in_this_method": false}, "notes_on_the_results": {"notes": ["By Löwdin's projections, Ga's p orbital along the axis of Vzz holds 0.82 electrons, and the two across it 0.92 each on average. These counts move charge from anions to cations, so they compare only between sites with like neighbours, and to about 0.03 electron. In our tests an imbalance of under 0.2 electron followed the gradient poorly.", "At V1, V2, V3 and C, a coarser mesh of k-points may change the gradient by up to a quarter, or by 0.04 × 10²¹ V/m² where it is small.", "Where the asymmetry is near 1, Vzz's sign and axis say little.", "The remaining notes are on the crystal's structure and ground state.", "The magnetic order is undecided, since the lowest states are too close to rank with confidence. Only some starts reach its moments, and DFT often gives such a metal moments that the real one lacks, so this one's may not be real."]}, "run_times": {"this_property": ["r²SCAN single point with electric field gradients, 2 runs (28 atoms, spin-polarised): 97 s (162 k-points) and 2.9 min (312 k-points) on 16 vCPUs (AMD EPYC).", "r²SCAN single point (28 atoms, 288 k-points, spin-polarised): 3.2 min on 16 vCPUs (AMD EPYC).", "Together these used 2.1 vCPU-hours."]}}